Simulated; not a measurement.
{"material": "amorphous Hf₀.₆Nb₀.₄O₂.₂ on SiGe₃", "family": "amorphous insulators on silicon, germanium and other cubic channels", "design": {"channel": "SiGe3", "host": "Hf", "guest": "Nb", "share": 0.4, "nitrogen": 0}, "what": "one periodic stack of amorphous Hf₀.₆Nb₀.₄O₂.₂ and SiGe₃(001), with two interfaces", "formula": "Hf21Nb14Ge64O93Si24", "method": "A stack is periodic, with two abrupt interfaces on SiGe₃(001), and has no native oxide, interlayer, hydrogen or fixed charge. The insulator has just enough extra anions to take the electrons of the faces' cut bonds. The channel is an unstrained, ordered cell of eight atoms, and not a random alloy. The insulator was melted and quenched between the faces by the learned potential PET-MAD, with every mass set to 25 u, under restraints that keep the channel whole, its back bonds free of anions, the anions apart and the film unpolarised. Then r²SCAN relaxed it for up to about eight steps at one k-point, with the channel's inner planes held, and lined up the two sides by the potentials at their atoms. The insulator's edges are medians over 6 cells of the glass alone, which PET-MAD quenched and r²SCAN relaxed. They are from PBE0 with 1/ε∞ of exact exchange, in one snapshot of PET-MAD's zero-point and 300 K vibrations. The channel's edges are HSE06's at r²SCAN's lattice, with the valence edge raised as spin–orbit coupling raises r²SCAN's. The code is our DFT code, but for the channel's lattice and spin–orbit shift and the glass's ε∞, which are VASP's.", "check_against_measurements": {"summary": "This method failed its check, against internal photoemission from one group on 12 channels and photoemission from seven groups on silicon. Between channels, a change in the insulator's conduction edge over the channel's valence edge was 0.68 eV off (root mean square), where 0.5 was allowed and predicting no change gives 0.70. A change of insulator was 0.69 eV off for electrons, against 0.64, and 0.87 for holes, against 0.92. Without silica, both were about twice as far off as predicting no change. Against internal photoemission, the conduction edges of insulators other than silica lay 0.5 eV too low on silicon, on average, and 0.5 eV too high on germanium. Barriers for holes were 0.7 eV too high on average, and Al₂O₃'s and HfO₂'s on silicon 0.9 to 2.3 eV too high. Nine of the alloy channels weren't compared, SiGe among them. The channel's gap, which the barrier for electrons subtracts, is unchecked, as are the density, the permittivity and the bonds.", "properties": {}}, "caveats": ["The potential feels no long-range field, and it sets where the ions near the interface end up, and so the interface's dipole. Melting eight pairs again in r²SCAN moved their mean barriers by up to 0.7 eV, and the standard errors leave that out.", "A stack has a gap if r²SCAN gives it over 0.3 eV at its one k-point. The others are averaged in, and the mean is unsound if they are the majority.", "By our own rule, a cell is partly crystallised if its cations' strongest Bragg peak is over half a perfect crystal's. Glassy ones have 0.15 to 0.4 of it, and some lie between.", "The hybrid's gaps of these glasses can miss those of real films by about 2 eV either way. Silica's is 9.9 eV against a measured 8.9 (Afanas'ev and Stesmans, 2000)."], "this_stack": {"electron_barrier_ev": 1.46, "hole_barrier_ev": 3.238, "r2scan_gap_at_one_k_point_ev": 0.63}, "mean_of_all_stacks": {"electron_barrier_ev": 1.458, "hole_barrier_ev": 3.238, "percent_with_a_gap": 100.0}, "partly_crystallised": false, "strongest_bragg_peak_of_the_cations": 0.236, "mean_atom_of_the_channel_faces": {"bonds_to_insulator_anions": 2.062, "bonds_to_insulator_cations": 0.062, "bonds_along_the_face": 0.0, "share_with_under_four_bonds": 0.0}, "largest_force_left_ev_angstrom": 0.064, "quench_ps": 14.1, "structure_from_learned_potential": {"lattice_angstrom": [[11.229, 0.0, 0.0], [0.0, 11.229, 0.0], [0.0, 0.0, 33.195]], "sites_fractional": [["Ge", 0.0323, 0.0554, 0.4481], ["Ge", 0.2496, 0.2462, 0.4157], ["Ge", 0.0124, 0.5175, 0.4166], ["Ge", 0.226, 0.7249, 0.4164], ["Ge", 0.5388, 0.0286, 0.4248], ["Ge", 0.7454, 0.2312, 0.4066], ["Ge", 0.4676, 0.4484, 0.4251], ["Ge", 0.7581, 0.7322, 0.4194], ["Ge", 0.3782, 0.1106, 0.3803], ["Ge", 0.3766, 0.6088, 0.381], ["Ge", 0.8916, 0.0974, 0.3801], ["Ge", 0.8717, 0.6169, 0.3732], ["Si", 0.1223, 0.3723, 0.377], ["Si", 0.1147, 0.8887, 0.387], ["Si", 0.6148, 0.3706, 0.3764], ["Si", 0.6296, 0.8721, 0.383], ["Si", 0.2449, 0.9911, 0.3405], ["Si", 0.2473, 0.4961, 0.3377], ["Si", 0.7494, 0.9908, 0.3391], ["Si", 0.7418, 0.4923, 0.3367], ["Ge", 0.9966, 0.245, 0.3382], ["Ge", 0.0036, 0.7587, 0.3397], ["Ge", 0.4937, 0.2439, 0.3369], ["Ge", 0.5004, 0.7492, 0.3411], ["Ge", 0.1264, 0.1236, 0.296], ["Ge", 0.3736, 0.3764, 0.296], ["Ge", 0.1264, 0.6236, 0.296], ["Ge", 0.3736, 0.8764, 0.296], ["Ge", 0.6264, 0.1236, 0.296], ["Ge", 0.8736, 0.3764, 0.296], ["Ge", 0.6264, 0.6236, 0.296], ["Ge", 0.8736, 0.8764, 0.296], ["Ge", 0.0014, 0.9986, 0.2528], ["Ge", 0.2486, 0.2514, 0.2528], ["Ge", 0.0014, 0.4986, 0.2528], ["Ge", 0.2486, 0.7514, 0.2528], ["Ge", 0.5014, 0.9986, 0.2528], ["Ge", 0.7486, 0.2514, 0.2528], ["Ge", 0.5014, 0.4986, 0.2528], ["Ge", 0.7486, 0.7514, 0.2528], ["Ge", 0.3736, 0.1236, 0.2105], ["Ge", 0.3736, 0.6236, 0.2105], ["Ge", 0.8736, 0.1236, 0.2105], ["Ge", 0.8736, 0.6236, 0.2105], ["Si", 0.1264, 0.3764, 0.2105], ["Si", 0.1264, 0.8764, 0.2105], ["Si", 0.6264, 0.3764, 0.2105], ["Si", 0.6264, 0.8764, 0.2105], ["Si", 0.2486, 0.9986, 0.1691], ["Si", 0.2486, 0.4986, 0.1691], ["Si", 0.7486, 0.9986, 0.1691], ["Si", 0.7486, 0.4986, 0.1691], ["Ge", 0.0014, 0.2514, 0.1691], ["Ge", 0.0014, 0.7514, 0.1691], ["Ge", 0.5014, 0.2514, 0.1691], ["Ge", 0.5014, 0.7514, 0.1691], ["Ge", 0.1264, 0.1236, 0.1269], ["Ge", 0.3736, 0.3764, 0.1269], ["Ge", 0.1264, 0.6236, 0.1269], ["Ge", 0.3736, 0.8764, 0.1269], ["Ge", 0.6264, 0.1236, 0.1269], ["Ge", 0.8736, 0.3764, 0.1269], ["Ge", 0.6264, 0.6236, 0.1269], ["Ge", 0.8736, 0.8764, 0.1269], ["Ge", 0.9994, 0.0043, 0.0836], ["Ge", 0.2386, 0.258, 0.0851], ["Ge", 0.9999, 0.5028, 0.082], ["Ge", 0.2475, 0.7503, 0.0822], ["Ge", 0.5058, 0.9995, 0.0828], ["Ge", 0.7472, 0.2496, 0.0817], ["Ge", 0.5007, 0.5035, 0.0815], ["Ge", 0.7423, 0.7552, 0.0811], ["Ge", 0.3615, 0.1235, 0.0485], ["Ge", 0.3689, 0.6233, 0.0372], ["Ge", 0.8723, 0.1205, 0.0383], ["Ge", 0.8635, 0.6212, 0.04], ["Si", 0.1312, 0.3864, 0.039], ["Si", 0.1274, 0.8863, 0.0428], ["Si", 0.6269, 0.3793, 0.0397], ["Si", 0.6309, 0.8878, 0.035], ["Si", 0.2729, 0.9873, 0.0025], ["Si", 0.2711, 0.4797, 0.9923], ["Si", 0.7841, 0.9805, 0.9902], ["Si", 0.7709, 0.473, 0.9961], ["Ge", 0.9866, 0.272, 0.0007], ["Ge", 0.9822, 0.7728, 0.0062], ["Ge", 0.4655, 0.2683, 0.009], ["Ge", 0.4769, 0.777, 0.998], ["O", 0.5887, 0.7147, 0.7011], ["O", 0.2577, 0.5718, 0.521], ["O", 0.8474, 0.7403, 0.8211], ["O", 0.6722, 0.0203, 0.6597], ["O", 0.0199, 0.7755, 0.7699], ["O", 0.2102, 0.8241, 0.8223], ["Nb", 0.6907, 0.4386, 0.902], ["O", 0.286, 0.2384, 0.9084], ["O", 0.5088, 0.4061, 0.8901], ["Hf", 0.3718, 0.9507, 0.6727], ["Hf", 0.0091, 0.1298, 0.8295], ["O", 0.7814, 0.4877, 0.6148], ["Hf", 0.7504, 0.2126, 0.7874], ["O", 0.719, 0.6485, 0.465], ["O", 0.9771, 0.7476, 0.8921], ["O", 0.3002, 0.7685, 0.463], ["Nb", 0.9125, 0.3166, 0.4844], ["O", 0.9918, 0.495, 0.9062], ["O", 0.5839, 0.4465, 0.5604], ["O", 0.8738, 0.3766, 0.9866], ["Hf", 0.9503, 0.4198, 0.8504], ["O", 0.7413, 0.9858, 0.8609], ["O", 0.375, 0.3815, 0.983], ["Hf", 0.531, 0.625, 0.7506], ["O", 0.7688, 0.6239, 0.5398], ["O", 0.2302, 0.8208, 0.5468], ["O", 0.9896, 0.8922, 0.6854], ["O", 0.9021, 0.2804, 0.8104], ["O", 0.3139, 0.424, 0.8395], ["Nb", 0.5866, 0.7155, 0.6457], ["O", 0.0548, 0.3555, 0.511], ["O", 0.6851, 0.1717, 0.7271], ["O", 0.3527, 0.3464, 0.4401], ["O", 0.7774, 0.8757, 0.7436], ["O", 0.7037, 0.6186, 0.7677], ["Hf", 0.8854, 0.904, 0.9006], ["O", 0.4239, 0.1819, 0.8454], ["O", 0.4026, 0.6847, 0.8616], ["O", 0.6454, 0.2901, 0.9277], ["O", 0.7377, 0.8063, 0.9096], ["O", 0.4973, 0.9814, 0.4738], ["Nb", 0.1158, 0.1044, 0.9239], ["O", 0.4742, 0.4831, 0.7264], ["Hf", 0.8421, 0.748, 0.4999], ["Hf", 0.0788, 0.5357, 0.5138], ["O", 0.896, 0.653, 0.7028], ["O", 0.5398, 0.5649, 0.628], ["O", 0.4042, 0.9796, 0.7987], ["Hf", 0.5699, 0.9092, 0.5212], ["O", 0.85, 0.3336, 0.4302], ["Nb", 0.4394, 0.5221, 0.8532], ["O", 0.9288, 0.1529, 0.4773], ["Hf", 0.6611, 0.5017, 0.5114], ["O", 0.773, 0.492, 0.8486], ["Hf", 0.544, 0.0507, 0.8401], ["Nb", 0.7155, 0.6377, 0.8224], ["O", 0.5101, 0.7378, 0.9484], ["Hf", 0.2548, 0.2507, 0.8492], ["O", 0.0758, 0.9407, 0.5932], ["Nb", 0.0809, 0.8473, 0.6409], ["O", 0.8235, 0.3332, 0.8922], ["O", 0.4799, 0.8369, 0.6355], ["Hf", 0.4672, 0.2297, 0.9134], ["O", 0.1571, 0.0865, 0.8684], ["Hf", 0.8013, 0.92, 0.8088], ["O", 0.4827, 0.7524, 0.5277], ["O", 0.8723, 0.8665, 0.9812], ["O", 0.5313, 0.4856, 0.4713], ["Hf", 0.5578, 0.3257, 0.7258], ["Nb", 0.0906, 0.6169, 0.9193], ["Nb", 0.5849, 0.0913, 0.6187], ["O", 0.728, 0.8791, 0.5059], ["Hf", 0.0433, 0.7344, 0.8332], ["O", 0.6336, 0.2405, 0.6018], ["O", 0.1334, 0.6084, 0.4362], ["O", 0.9938, 0.5501, 0.5627], ["O", 0.489, 0.9582, 0.7168], ["O", 0.4828, 0.171, 0.9686], ["O", 0.0617, 0.7096, 0.9667], ["O", 0.0361, 0.2276, 0.9522], ["O", 0.1551, 0.1596, 0.4482], ["O", 0.2162, 0.5298, 0.9508], ["O", 0.5293, 0.5361, 0.8081], ["O", 0.0145, 0.7094, 0.6235], ["Hf", 0.6555, 0.0014, 0.723], ["O", 0.8841, 0.069, 0.7876], ["O", 0.2383, 0.836, 0.6546], ["O", 0.2587, 0.0272, 0.7107], ["O", 0.0335, 0.9677, 0.9316], ["O", 0.5794, 0.0058, 0.5705], ["O", 0.0532, 0.9697, 0.498], ["O", 0.9637, 0.9233, 0.8411], ["O", 0.5695, 0.0914, 0.8992], ["O", 0.3651, 0.8872, 0.9878], ["O", 0.4673, 0.9012, 0.8669], ["O", 0.4291, 0.0872, 0.6383], ["O", 0.6723, 0.2006, 0.841], ["O", 0.9235, 0.1164, 0.8831], ["Hf", 0.5754, 0.7729, 0.8951], ["O", 0.7742, 0.3651, 0.5103], ["Nb", 0.9206, 0.7873, 0.7265], ["O", 0.6429, 0.1442, 0.437], ["O", 0.5993, 0.3563, 0.6673], ["O", 0.4074, 0.7329, 0.7757], ["O", 0.0407, 0.7214, 0.5053], ["O", 0.722, 0.5167, 0.9517], ["Nb", 0.0604, 0.8643, 0.54], ["Hf", 0.8667, 0.6386, 0.5933], ["Hf", 0.7482, 0.1596, 0.897], ["O", 0.907, 0.8087, 0.5568], ["O", 0.878, 0.8079, 0.4436], ["O", 0.0819, 0.2973, 0.8531], ["O", 0.7775, 0.0391, 0.9453], ["O", 0.6231, 0.7777, 0.8278], ["O", 0.6127, 0.5983, 0.8796], ["O", 0.7333, 0.7391, 0.6214], ["Hf", 0.3194, 0.0939, 0.7609], ["O", 0.1887, 0.1577, 0.796], ["O", 0.2297, 0.0611, 0.9634], ["O", 0.1699, 0.6514, 0.8731], ["O", 0.4283, 0.2175, 0.7439], ["Nb", 0.3224, 0.721, 0.5156], ["Nb", 0.6333, 0.4188, 0.616], ["Nb", 0.3697, 0.8203, 0.822], ["O", 0.9542, 0.5026, 0.4673], ["O", 0.6695, 0.3586, 0.7691], ["O", 0.6508, 0.0266, 0.7874], ["O", 0.0054, 0.5622, 0.8225]]}, "structure_after_r2scan": {"lattice_angstrom": [[11.229, 0.0, 0.0], [0.0, 11.229, 0.0], [0.0, 0.0, 33.195]], "sites_fractional": [["Ge", 0.0341, 0.0615, 0.4442], ["Ge", 0.2526, 0.2516, 0.4163], ["Ge", 0.0119, 0.5231, 0.4165], ["Ge", 0.2296, 0.7227, 0.4165], ["Ge", 0.5403, 0.0343, 0.4251], ["Ge", 0.7428, 0.2356, 0.4067], ["Ge", 0.4689, 0.4508, 0.4266], ["Ge", 0.7574, 0.7365, 0.4186], ["Ge", 0.3798, 0.1158, 0.3806], ["Ge", 0.3776, 0.6085, 0.3812], ["Ge", 0.89, 0.1041, 0.3807], ["Ge", 0.8709, 0.6201, 0.3729], ["Si", 0.1222, 0.3749, 0.3781], ["Si", 0.1188, 0.8892, 0.3897], ["Si", 0.614, 0.3736, 0.3773], ["Si", 0.6291, 0.8763, 0.3836], ["Si", 0.2466, 0.9928, 0.3409], ["Si", 0.2477, 0.4966, 0.3376], ["Si", 0.7514, 0.993, 0.3391], ["Si", 0.742, 0.4929, 0.3365], ["Ge", 0.998, 0.2474, 0.3381], ["Ge", 0.0053, 0.7623, 0.3401], ["Ge", 0.4957, 0.2464, 0.3366], ["Ge", 0.5013, 0.7503, 0.3408], ["Ge", 0.1264, 0.1236, 0.296], ["Ge", 0.3736, 0.3764, 0.296], ["Ge", 0.1264, 0.6236, 0.296], ["Ge", 0.3736, 0.8764, 0.296], ["Ge", 0.6264, 0.1236, 0.296], ["Ge", 0.8736, 0.3764, 0.296], ["Ge", 0.6264, 0.6236, 0.296], ["Ge", 0.8736, 0.8764, 0.296], ["Ge", 0.0014, 0.9986, 0.2528], ["Ge", 0.2486, 0.2514, 0.2528], ["Ge", 0.0014, 0.4986, 0.2528], ["Ge", 0.2486, 0.7514, 0.2528], ["Ge", 0.5014, 0.9986, 0.2528], ["Ge", 0.7486, 0.2514, 0.2528], ["Ge", 0.5014, 0.4986, 0.2528], ["Ge", 0.7486, 0.7514, 0.2528], ["Ge", 0.3736, 0.1236, 0.2105], ["Ge", 0.3736, 0.6236, 0.2105], ["Ge", 0.8736, 0.1236, 0.2105], ["Ge", 0.8736, 0.6236, 0.2105], ["Si", 0.1264, 0.3764, 0.2105], ["Si", 0.1264, 0.8764, 0.2105], ["Si", 0.6264, 0.3764, 0.2105], ["Si", 0.6264, 0.8764, 0.2105], ["Si", 0.2486, 0.9986, 0.1691], ["Si", 0.2486, 0.4986, 0.1691], ["Si", 0.7486, 0.9986, 0.1691], ["Si", 0.7486, 0.4986, 0.1691], ["Ge", 0.0014, 0.2514, 0.1691], ["Ge", 0.0014, 0.7514, 0.1691], ["Ge", 0.5014, 0.2514, 0.1691], ["Ge", 0.5014, 0.7514, 0.1691], ["Ge", 0.1264, 0.1236, 0.1269], ["Ge", 0.3736, 0.3764, 0.1269], ["Ge", 0.1264, 0.6236, 0.1269], ["Ge", 0.3736, 0.8764, 0.1269], ["Ge", 0.6264, 0.1236, 0.1269], ["Ge", 0.8736, 0.3764, 0.1269], ["Ge", 0.6264, 0.6236, 0.1269], ["Ge", 0.8736, 0.8764, 0.1269], ["Ge", 0.9993, 0.0039, 0.0845], ["Ge", 0.2413, 0.2559, 0.0857], ["Ge", 0.0002, 0.502, 0.0831], ["Ge", 0.248, 0.7512, 0.0832], ["Ge", 0.5055, 0.9994, 0.0831], ["Ge", 0.7482, 0.2495, 0.0824], ["Ge", 0.5014, 0.5036, 0.0824], ["Ge", 0.7426, 0.7561, 0.0814], ["Ge", 0.3641, 0.1239, 0.0477], ["Ge", 0.3714, 0.6265, 0.0388], ["Ge", 0.874, 0.1209, 0.039], ["Ge", 0.8663, 0.6219, 0.041], ["Si", 0.1338, 0.3864, 0.0408], ["Si", 0.1293, 0.8879, 0.0439], ["Si", 0.6292, 0.3799, 0.0404], ["Si", 0.6328, 0.8908, 0.0347], ["Si", 0.272, 0.9884, 0.0026], ["Si", 0.2759, 0.4801, 0.9966], ["Si", 0.7908, 0.9812, 0.9906], ["Si", 0.7766, 0.4721, 0.9984], ["Ge", 0.992, 0.271, 0.0039], ["Ge", 0.9868, 0.7718, 0.0086], ["Ge", 0.4726, 0.2667, 0.0095], ["Ge", 0.4788, 0.7792, 0.9998], ["O", 0.6154, 0.7319, 0.7027], ["O", 0.2676, 0.5798, 0.5201], ["O", 0.8569, 0.7535, 0.8291], ["O", 0.6908, 0.0286, 0.6592], ["O", 0.0104, 0.8088, 0.7748], ["O", 0.2309, 0.8216, 0.8206], ["Nb", 0.7109, 0.441, 0.9025], ["O", 0.3218, 0.265, 0.9075], ["O", 0.5377, 0.4018, 0.887], ["Hf", 0.3888, 0.9659, 0.6709], ["Hf", 0.0388, 0.1422, 0.8288], ["O", 0.8024, 0.4951, 0.6147], ["Hf", 0.7725, 0.2165, 0.7872], ["O", 0.7199, 0.6539, 0.4651], ["O", 0.9844, 0.743, 0.8937], ["O", 0.3132, 0.7699, 0.4611], ["Nb", 0.916, 0.3244, 0.4823], ["O", 0.0121, 0.4958, 0.9063], ["O", 0.5966, 0.4575, 0.5623], ["O", 0.8791, 0.3756, 0.9897], ["Hf", 0.9717, 0.4279, 0.8502], ["O", 0.7695, 0.9851, 0.8583], ["O", 0.3802, 0.3836, 0.988], ["Hf", 0.558, 0.633, 0.7504], ["O", 0.7768, 0.6302, 0.5398], ["O", 0.2376, 0.8306, 0.5433], ["O", 0.0145, 0.905, 0.6826], ["O", 0.9213, 0.2877, 0.8113], ["O", 0.3394, 0.425, 0.8365], ["Nb", 0.6109, 0.7277, 0.647], ["O", 0.0663, 0.3648, 0.5041], ["O", 0.7048, 0.1767, 0.727], ["O", 0.3532, 0.3503, 0.4425], ["O", 0.7975, 0.8868, 0.7403], ["O", 0.73, 0.6297, 0.7693], ["Hf", 0.8895, 0.8951, 0.8996], ["O", 0.4474, 0.1751, 0.8462], ["O", 0.4174, 0.6817, 0.861], ["O", 0.6692, 0.2888, 0.9281], ["O", 0.7372, 0.8106, 0.9112], ["O", 0.5008, 0.9857, 0.4744], ["Nb", 0.1053, 0.099, 0.9247], ["O", 0.5036, 0.4909, 0.7262], ["Hf", 0.8491, 0.7507, 0.498], ["Hf", 0.0901, 0.5426, 0.5087], ["O", 0.9269, 0.6641, 0.705], ["O", 0.5644, 0.5758, 0.6315], ["O", 0.4293, 0.9776, 0.798], ["Hf", 0.5793, 0.9161, 0.5208], ["O", 0.8468, 0.3421, 0.4301], ["Nb", 0.4628, 0.5211, 0.8518], ["O", 0.9327, 0.1612, 0.4751], ["Hf", 0.669, 0.5079, 0.5113], ["O", 0.794, 0.5022, 0.8509], ["Hf", 0.57, 0.045, 0.8399], ["Nb", 0.7302, 0.6461, 0.8243], ["O", 0.51, 0.7372, 0.9501], ["Hf", 0.2819, 0.2544, 0.8512], ["O", 0.0805, 0.9526, 0.5891], ["Nb", 0.0973, 0.8604, 0.6359], ["O", 0.8442, 0.3373, 0.8918], ["O", 0.5015, 0.8483, 0.6378], ["Hf", 0.4959, 0.2275, 0.9118], ["O", 0.1773, 0.0999, 0.8729], ["Hf", 0.8408, 0.9277, 0.8051], ["O", 0.492, 0.7604, 0.5288], ["O", 0.8728, 0.8624, 0.9849], ["O", 0.5342, 0.4886, 0.473], ["Hf", 0.5792, 0.3302, 0.7261], ["Nb", 0.1052, 0.6202, 0.9221], ["Nb", 0.6046, 0.1004, 0.6177], ["O", 0.7359, 0.8826, 0.5056], ["Hf", 0.0607, 0.7431, 0.8365], ["O", 0.6561, 0.2483, 0.6019], ["O", 0.1386, 0.6053, 0.4387], ["O", 0.0073, 0.5583, 0.5586], ["O", 0.5006, 0.9743, 0.7175], ["O", 0.4963, 0.1754, 0.9678], ["O", 0.0669, 0.7122, 0.9684], ["O", 0.0394, 0.2257, 0.9551], ["O", 0.1603, 0.1598, 0.4477], ["O", 0.2239, 0.5319, 0.9549], ["O", 0.5546, 0.5398, 0.8075], ["O", 0.0341, 0.718, 0.6213], ["Hf", 0.6706, 0.0081, 0.7217], ["O", 0.9176, 0.0791, 0.7866], ["O", 0.2557, 0.8568, 0.6492], ["O", 0.2753, 0.0362, 0.7103], ["O", 0.0307, 0.9593, 0.9335], ["O", 0.5956, 0.0125, 0.5702], ["O", 0.0523, 0.9762, 0.4939], ["O", 0.9906, 0.9285, 0.8437], ["O", 0.598, 0.086, 0.8987], ["O", 0.3649, 0.8873, 0.9892], ["O", 0.48, 0.9024, 0.8675], ["O", 0.4492, 0.1029, 0.6381], ["O", 0.6958, 0.2002, 0.8409], ["O", 0.9508, 0.1262, 0.884], ["Hf", 0.5766, 0.77, 0.897], ["O", 0.7826, 0.372, 0.5118], ["Nb", 0.9426, 0.8051, 0.7241], ["O", 0.6437, 0.1494, 0.4387], ["O", 0.6231, 0.3627, 0.6676], ["O", 0.4258, 0.7322, 0.7741], ["O", 0.0481, 0.7304, 0.5022], ["O", 0.733, 0.5168, 0.9532], ["Nb", 0.0688, 0.8727, 0.5356], ["Hf", 0.8848, 0.6463, 0.5905], ["Hf", 0.7731, 0.1622, 0.8964], ["O", 0.9182, 0.8118, 0.5548], ["O", 0.8808, 0.8096, 0.442], ["O", 0.108, 0.3086, 0.85], ["O", 0.7951, 0.0391, 0.9453], ["O", 0.6218, 0.7731, 0.8281], ["O", 0.6268, 0.5987, 0.8813], ["O", 0.7583, 0.7485, 0.6235], ["Hf", 0.3437, 0.0941, 0.7603], ["O", 0.2124, 0.1518, 0.7973], ["O", 0.2267, 0.0607, 0.9633], ["O", 0.1871, 0.6685, 0.8779], ["O", 0.4485, 0.2244, 0.7459], ["Nb", 0.3338, 0.7272, 0.514], ["Nb", 0.6539, 0.4284, 0.6163], ["Nb", 0.3911, 0.8192, 0.8207], ["O", 0.9486, 0.5162, 0.467], ["O", 0.6888, 0.3613, 0.7704], ["O", 0.6796, 0.0292, 0.7868], ["O", 0.0235, 0.5739, 0.8229]]}, "definitions": "The barrier for holes is the channel's valence edge less the insulator's, and that for electrons is the insulator's conduction edge less the channel's. By our own rule, the glass's valence edge passes over one filled level for every 20 anions, which in oxides usually puts it 0.2 to 0.7 eV under the highest, and with nitrogen can put it further. Its conduction edge passes over up to as many empty levels that are spread over fewer than ten atoms.", "run_times": ["r²SCAN and HSE06 on the channel's crystal in our DFT code (8 atoms): 227 s on 16 vCPUs (AMD EPYC).", "melt, quench and vibrations of the glass with PET-MAD, 6 runs (96 atoms): 1,964 to 2,461 s each on 4 vCPUs (AMD EPYC).", "r²SCAN relaxation of the glass in our DFT code, 6 runs (96 atoms): 124 to 821 s each on 16 vCPUs (AMD EPYC).", "levels of the glass in our DFT code, once with HSE06 and twice with dielectric-dependent PBE0, 6 runs (96 atoms): 454 to 756 s each on 16 vCPUs (AMD EPYC, Intel Xeon).", "melt and quench of the insulator on the channel with PET-MAD, 10 runs (216 atoms): 1,114 to 1,412 s each on 16 vCPUs (AMD EPYC).", "r²SCAN relaxation of the stack in our DFT code, 10 runs (216 atoms): 258 to 770 s each on 16 vCPUs (AMD EPYC, Intel Xeon)."]}